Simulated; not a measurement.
{"formula": "CsLiPuS3", "space_group": "P2_1/m", "property": "relaxed structure and formation energy", "method": {"name": "r²SCAN+rVV10", "program": "dft", "known_error": "On compounds of Pa to Cm in our tests, with or without rVV10, it missed over 50 measured formation enthalpies by 0.07 to 0.08 eV per atom and 147 volumes by 2.2% on average."}, "notes": ["A learned potential took the relaxation's first steps, and DFT finished it. No distortion of lower symmetry was looked for, except any that an order of spins or orbitals brings, so the crystal may be unstable against one.", "The values with spin–orbit coupling rest on a further run, with no atom moved and the spins started along c. All the others leave it out. With Pa to Cm we haven't tested the coupling's effect on the formation energy against measurement, and it can differ much between functionals and between programs.", "The hull is built from a list of measured and predicted phases of these elements, in the same method. Most of those were relaxed by a learned potential and then loosely by DFT, which in a few left the potential's cell as it was.", "In our tests the cohesive energies of Th to Cm missed by up to 1 eV per atom.", "The density takes Pu's mass number as 244.", "A label such as S1 counts that element's sites, in the structure's order.", "Our list of phases has no other structure of this formula, so none was compared.", "A partly filled 5f shell has several states in r²SCAN, and a calculation can end in one that is up to 0.1 eV per atom above the lowest, with another gap and another ranking of the magnetic orders.", "The moments on plutonium are the spins alone, without the orbital moment, which opposes the spin and is usually as large or larger. The real moments on plutonium, and their order, may be quite different, or they may vanish.", "Plutonium has no stable isotope, so this crystal is radioactive.", "r²SCAN+rVV10 can choose the wrong magnetic order, or give one to a crystal that really has none."], "caution": "Some of these results are doubtful; see the notes after them.", "values": {"formation_energy_eV_per_atom": -1.714, "energy_above_hull_meV_per_atom": 6, "cohesive_energy_eV_per_atom": 4.27, "band_gap_eV": 0.59, "gap_is_direct": false, "least_direct_gap_eV": 0.74, "density_g_per_cm3": 4.77, "volume_Å3_per_atom": 27.86, "magnetic_order": "ferromagnetic", "kind_of_order_is_decided_in_this_method": false, "net_moment_μB_per_formula_unit": 4.0, "formation_energy_with_spin_orbit_eV_per_atom": -1.729, "band_gap_with_spin_orbit_eV": 0.55, "dimensions_of_bonding": 3, "is_polar": false, "nearest_neighbours_Å": {"Li–S": 2.42, "Pu–S": 2.6, "Cs–S": 3.55}, "neighbours": {"Cs": "7 S at 3.55 to 3.65 Å", "Li": "4 S (3 at 2.42 and 1 at 2.43 Å) [LiS₄ tetrahedron, angles 103 to 117°]", "Pu": "6 S at 2.60 to 2.75 Å [PuS₆ octahedron, angles 81 to 100°]", "S1": "1 Li at 2.43 Å, 2 Pu at 2.69 Å and 3 Cs (1 at 3.61 and 2 at 3.65 Å)", "S2": "3 Pu (1 at 2.74 and 2 at 2.75 Å) and 2 Cs at 3.56 Å", "S3": "3 Li at 2.42 Å, 1 Pu at 2.60 Å and 2 Cs at 3.55 Å"}, "shortest_distances_of_other_pairs_Å": {"Li–Li": 2.81, "Li–Pu": 3.34, "Cs–Li": 3.82}, "lowest_mixture_of_other_formulas": [{"formula": "Cs2Li2PuS4", "space_group": "C2/m", "share_of_atoms": 0.688, "formation_energy_eV_per_atom": -1.68, "structure_is_from": "Alexandria"}, {"formula": "Pu3S5", "space_group": "Pnma", "share_of_atoms": 0.167, "formation_energy_eV_per_atom": -2.043, "structure_is_by_analogy": true}, {"formula": "CsPu2S6", "space_group": "Immm", "share_of_atoms": 0.125, "formation_energy_eV_per_atom": -1.545, "structure_is_by_analogy": true}, {"formula": "Li2S", "space_group": "Fm-3m", "share_of_atoms": 0.021, "formation_energy_eV_per_atom": -1.511, "structure_is_from": "the Materials Project"}], "energy_above_that_mixture_meV_per_atom": 6}, "structure": {"cell": {"a": 9.031, "b": 4.129, "c": 9.545, "beta": 110.07}, "sites": [["Cs", "2e", 0.2201, 0.25, 0.2638], ["Li", "2e", 0.0781, 0.25, 0.5976], ["Pu", "2e", 0.6807, 0.25, 0.1516], ["S", "2e", 0.1344, 0.25, 0.8652], ["S", "2e", 0.5211, 0.25, 0.8506], ["S", "2e", 0.8023, 0.25, 0.4413]], "relaxed_in": "r²SCAN+rVV10", "before_relaxation": {"source": "a calculated one from the Alexandria database", "space_group": "P2_1/m", "cell": {"a": 9.226, "b": 4.126, "c": 9.647, "beta": 110.9}, "sites": [["Cs", "2e", 0.217, 0.25, 0.2609], ["Li", "2e", 0.0799, 0.25, 0.5969], ["Pu", "2e", 0.6767, 0.25, 0.151], ["S", "2e", 0.1417, 0.25, 0.8646], ["S", "2e", 0.5204, 0.25, 0.8543], ["S", "2e", 0.803, 0.25, 0.4411]]}}, "notes_on_the_results": {"notes": ["Through its 4 S, Li shares edges with 2 Li and 2 Pu, and corners with 2 Li (Li–S–Li 117°) and 1 Pu. Through its 6 S, Pu shares edges with 2 Li and 4 Pu, and a corner with 1 Li. That count leaves out Cs.", "The formation energy is relative to bcc Cs, bcc Li, distorted δ-Pu (not its usual form, antiferromagnetic in r²SCAN+rVV10, unlike the real metal) and orthorhombic S₈.", "The relaxed crystal is itself among the listed phases, one from Alexandria.", "The magnetic order is undecided, since the lowest states are too close to rank with confidence.", "The band gap is indirect, from the zone-boundary point k = (0.5, 0, 0) to the zone-boundary point k = (0, 0.5, 0). Both edges of the gap belong to the majority spin. The least direct gap within one spin lies at a point near k = (0.47, 0.19, −0.47). r²SCAN puts the filled 5f levels of plutonium too high and the empty ones too low, so the real gap may be much wider than r²SCAN's. Here k is in the reciprocal axes of the conventional cell.", "Spin–orbit coupling changes the gap by at most a third, and on average narrows the direct gaps by under a third of the least one, so the bands are taken not to be inverted by it.", "A run with spin–orbit coupling can settle in several states, so it was started both afresh and from the saved density of a run without the coupling. The start from the density gives the values with the coupling, since it ended 30 meV per Pu atom below the fresh start, which had a gap of 0.57 eV. These starts can't rule out a still lower state. Each run that read the density was on the DFT code, and its time includes a repeat of the run that saved it."]}, "run_times": {"relaxation_and_ground_state": ["The learned potential PET-OMat, first guess at the structure, which DFT may not use (12 atoms): 8 s on 4 vCPUs (Intel Xeon).", "r²SCAN+rVV10 single point (12 atoms, 32 k-points, spin-polarised): 49 s on 4 vCPUs (AMD EPYC).", "r²SCAN+rVV10 single point, 18 runs (spin-polarised): from 20 s (12 atoms, 60 k-points, light settings) to 5.0 min (48 atoms, 24 k-points, light settings) on 16 vCPUs (AMD EPYC), summing to 18 min.", "r²SCAN+rVV10 relaxation (12 atoms, 60 k-points, spin-polarised, 7 steps): 2.4 min on 16 vCPUs (AMD EPYC).", "r²SCAN+rVV10 single point with band energies, 3 runs (12 atoms, spin-polarised): from 34 s (36 k-points, bands at 22 k-points) to 68 s (120 k-points, bands at 143 k-points) on 16 vCPUs (AMD EPYC), summing to 2.5 min.", "r²SCAN+rVV10+SOC single point with band energies, 2 runs (12 atoms, 36 k-points): 2.5 min (bands at 22 k-points) and 8.2 min (with a search for the band edges over many further k-points) on 16 vCPUs (AMD EPYC).", "r²SCAN+rVV10+SOC single point with band energies, 2 runs (12 atoms, 36 k-points): 15 min (bands at 22 k-points) and 72 min (with a search for the band edges over many further k-points) on 4 vCPUs (Intel Xeon).", "Together these used 15 vCPU-hours."]}}